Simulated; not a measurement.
{"formula": "K2CaNpSe4", "space_group": "P2/m", "property": "band gap", "method": {"name": "HSE06, without phonons or spin–orbit coupling", "program": "dft", "known_error": "We have no test on such magnets, and in our tests on four magnetic dioxides of actinides HSE06 missed the measured gap by 0.3 eV on average."}, "notes": ["The least direct gap is taken within one spin.", "HSE06 with spin–orbit coupling isn't set up here for magnets.", "Spin–orbit coupling, which is left out, splits a partly filled f shell, and may change this gap markedly.", "Coordinates of k are in the reciprocal axes of the conventional cell.", "The remaining notes are on the crystal's structure and ground state.", "A partly filled 5f shell has several states in r²SCAN, and a calculation can end in one that is up to 0.1 eV per atom above the lowest, with another gap and another ranking of the magnetic orders.", "The ground state's moments on neptunium are the spins alone, without the orbital moments that spin–orbit coupling brings. The real moments on neptunium, and their order, may be quite different, or they may vanish.", "r²SCAN puts the filled 5f levels of neptunium too high and the empty ones too low, so the real gap may be much wider than r²SCAN's.", "r²SCAN+rVV10 can choose the wrong magnetic order, or give one to a crystal that really has none."], "caution": "Some of these results are doubtful; see the notes after them.", "values": {"band_gap_eV": 1.95, "gap_type": "indirect", "valence_top_at": "Γ", "conduction_bottom_at": "zone-boundary point k = (0, 0.5, 0.5)", "least_direct_gap_eV": 2.19, "least_direct_gap_at": "zone-boundary point k = (0.5, 0, −0.5)", "band_gap_with_spin_orbit_eV": null}, "structure": {"cell": {"a": 7.314, "b": 4.262, "c": 7.898, "beta": 107.84}, "sites": [["K", "1a", 0, 0, 0], ["K", "1e", 0.5, 0.5, 0], ["Ca", "1f", 0, 0.5, 0.5], ["Np", "1g", 0.5, 0, 0.5], ["Se", "2m", 0.251, 0, 0.7074], ["Se", "2n", 0.2737, 0.5, 0.2922]], "relaxed_in": "r²SCAN+rVV10", "starting_structure": "a calculated one from the Alexandria database"}, "ground_state": {"method": "r²SCAN+rVV10", "program": "dft", "energy_above_hull_meV_per_atom": 0, "band_gap_eV": 1.02, "magnetic_order": "ferromagnetic", "kind_of_order_is_decided_in_this_method": false}, "notes_on_the_results": {"notes": ["Both edges belong to the majority spin.", "HSE06's state is the lower of two that were found with the d or f orbitals filled differently, by 15 meV per atom.", "The remaining notes are on the crystal's structure and ground state.", "The magnetic order is undecided, since the states that were compared may fill their orbitals differently."]}, "run_times": {"this_property": ["HSE06 single point with band energies, 2 runs (8 atoms, 45 k-points, bands at 9 k-points, spin-polarised): 4.0 to 4.8 min each on 16 vCPUs (Intel Xeon).", "PBEsol+U single point, 3 runs (8 atoms, 12 k-points, spin-polarised): 9 to 43 s each on 4 vCPUs (Intel Xeon), summing to 74 s.", "PBEsol+U search for the lowest filling of the orbitals (8 atoms, 12 k-points, spin-polarised, light settings): 42 s on 4 vCPUs (Intel Xeon).", "Together these used 2.5 vCPU-hours."]}}